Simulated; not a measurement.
{"formula": "ScMg", "space_group": "Pm-3m", "property": "surface energy and work function", "of": {"face": "(1 1 1)", "termination": "half a plane of Mg, with Sc at 1.04 Å beneath it as cut"}, "method": {"name": "r²SCAN on a slab", "program": "dft", "known_error": "In our r²SCAN tests on four faces of Fe and Ni, work functions were 0.25 to 1.0 eV too low, and Fe's mean surface energy matched measurement; other magnets' are untested."}, "notes": ["The slab was started in the crystal's magnetic order, and no other was tried at the face.", "The surface stress is rough: in our test on one face of a metal, it went from 0.8 to 1.9 N/m with the mesh and the thickness.", "The cut leaves half of one plane on each side, and a face that ends in a whole plane can have very different values.", "The slab is bare and stoichiometric. A learned potential (PET-OMat) chose its cut and starting positions, from which r²SCAN relaxed it. A reconstruction may have been missed, and no other thickness was tried."], "caution": "The crystal's structure or ground state is in some doubt; see the notes after the results.", "structure": {"cell": {"a": 3.598}, "sites": [["Sc", "1a", 0, 0, 0], ["Mg", "1b", 0.5, 0.5, 0.5]], "relaxed_in": "r²SCAN", "starting_structure": "a calculated one from the Materials Project", "slab": {"atoms": 20, "thickness_A": 10.4, "surface_cell": {"a": 5.07, "b": 8.85, "gamma": 90.0}}}, "values": {"surface_energy_J_per_m2": 1.34, "work_function_eV": 3.21, "tensile_surface_stress_averaged_over_directions_N_per_m": 0.6, "outer_atoms_move_out_from_slab_middle_A": {"Mg": -0.2}}, "ground_state": {"method": "r²SCAN", "program": "dft", "energy_above_hull_meV_per_atom": 0, "magnetic_order": "antiferromagnetic", "kind_of_order_is_decided_in_this_method": false}, "notes_on_the_results": {"notes": ["The cut breaks 26.8 Sc–Mg (3.12 Å), 13.4 Mg–Mg (3.58 to 3.63 Å) and 13.4 Sc–Sc (3.58 to 3.63 Å) bonds per nm², for the two new faces together.", "Another cut of this face gives 1.35 J/m², as the mean of its two sides.", "Another cut of this face gives 1.31 J/m².", "The remaining notes are on the crystal's structure and ground state.", "The magnetic order is undecided, since the lowest states are too close to rank with confidence. DFT often gives a metal weak moments that the real one lacks, so this one's may not be real.", "In its magnetic order, a distortion strains the crystal by up to 0.8%, which is averaged out in the structure that is given."]}, "run_times": {"this_property": ["The learned potential PET-OMat, first guess at the structure, which DFT may not use (4 atoms): 11 s on 4 vCPUs (AMD EPYC).", "The learned potential PET-OMat, screening and relaxations of candidate slabs, 3 runs (at most 96 atoms): from 20 s (1 face) to 38 s (7 faces) on 16 vCPUs (AMD EPYC), summing to 83 s.", "r²SCAN relaxation in a fixed cell (8 atoms, 121 k-points, spin-polarised, cell with vacuum, 3 steps): 25 s on 4 vCPUs (AMD EPYC 9R45).", "r²SCAN relaxation in a fixed cell, 4 runs (20 atoms, 40 k-points, spin-polarised, cell with vacuum): from 30 s (3 steps) to 1.8 min (4 steps) on 16 vCPUs, summing to 4.7 min.", "r²SCAN single point, 4 runs (spin-polarised): from 29 s (4 atoms, 2,304 k-points) to 95 s (4 atoms, 2,464 k-points) on 4 vCPUs, summing to 3.3 min.", "r²SCAN single point (20 atoms, 88 k-points, spin-polarised, cell with vacuum): 4 s on one H100 GPU.", "r²SCAN single point, 3 runs (20 atoms, 77 k-points, spin-polarised, cell with vacuum): 1.7 to 3.6 min each on 16 vCPUs (AMD EPYC), summing to 7.6 min.", "Together these used 3.9 vCPU-hours and 4 s of an H100.", "These runs were for 5 cuts of its faces together."]}}